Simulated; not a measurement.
{"formula": "BiIrTe", "space_group": "P2_13", "property": "relaxed structure and formation energy", "method": {"name": "r²SCAN", "program": "dft", "known_error": "On compounds other than oxides and halides in our tests, it missed measured formation enthalpies by 0.06 eV per atom and volumes by 1.6% on average. Its competing phases and elements may have used any of our builds. Put on one zero, their energies agreed within 0.13 meV per atom in nine of ten, but about one magnetic run in fifty ended in another state."}, "notes": ["A learned potential took the relaxation's first steps, and DFT finished it. No distortion of lower symmetry was looked for, except any that an order of spins or orbitals brings, so the crystal may be unstable against one.", "The values with spin–orbit coupling rest on a further run, with no atom moved. All the others leave it out. In our tests on four compounds of Pb, formation energies lay 0.12 eV per atom below measured enthalpies on average without the coupling, and 0.03 below with it.", "The hull is built from a list of measured and predicted phases of these elements, in the same method. Most of those were relaxed by a learned potential and then loosely by DFT, which in a few left the potential's cell as it was.", "In our tests the cohesive energies of 22 transition metals missed by 0.4 eV per atom on average, and a compound carries its elements' errors in proportion.", "Without spin–orbit coupling, which lowers free atoms of Tl, Pb, Bi and Po, the cohesive energy is too high.", "The formation energy is relative to rhombohedral Bi, fcc Ir and trigonal Te.", "Our list of phases has no other structure of this formula, so none was compared.", "The relaxed crystal is itself among the listed phases, one from the Materials Project.", "With spin–orbit coupling a gap in r²SCAN is usually too narrow, so it needn't be nearer the real one than the gap without."], "caution": "Some of these results are doubtful; see the notes after them.", "values": {"formation_energy_eV_per_atom": -0.286, "energy_above_hull_meV_per_atom": 0, "cohesive_energy_eV_per_atom": 4.18, "band_gap_eV": 0.66, "gap_is_direct": false, "least_direct_gap_eV": 1.0, "density_g_per_cm3": 12.4, "volume_Å3_per_atom": 23.61, "magnetic_order": "none", "formation_energy_with_spin_orbit_eV_per_atom": -0.232, "band_gap_with_spin_orbit_eV": 0.55, "least_direct_gap_with_spin_orbit_eV": 0.88, "dimensions_of_bonding": 3, "is_polar": false, "nearest_neighbours_Å": {"Ir–Te": 2.68, "Bi–Ir": 2.75}, "neighbours": {"Bi": "3 Ir at 2.75 Å and 7 Te (1 at 2.92, 3 at 3.62 and 3 at 3.69 Å)", "Ir": "3 Te at 2.68 Å and 3 Bi at 2.75 Å", "Te": "3 Ir at 2.68 Å and 7 Bi (1 at 2.92, 3 at 3.62 and 3 at 3.69 Å)"}, "lowest_mixture_of_other_formulas": [{"formula": "IrBi2", "space_group": "P2_1/c", "share_of_atoms": 0.5, "formation_energy_eV_per_atom": -0.058, "structure_is_from": "the Materials Project"}, {"formula": "IrTe2", "space_group": "Pnma", "share_of_atoms": 0.5, "formation_energy_eV_per_atom": -0.346, "structure_is_from": "the Materials Project"}], "energy_above_that_mixture_meV_per_atom": -84}, "measured": ["Measured on IrBiTe (pyrite-type derivative): density 12.79 g/cm³ (298 K, X-ray density).", "Measured on IrBiTe (pyrite type, Pa-3): density 12.79 g/cm³ (298 K, X-ray density)."], "structure": {"cell": {"a": 6.568}, "sites": [["Bi", "4a", 0.3688, 0.3688, 0.3688], ["Ir", "4a", 0.0067, 0.0067, 0.0067], ["Te", "4a", 0.6254, 0.6254, 0.6254]], "relaxed_in": "r²SCAN", "before_relaxation": {"source": "a calculated one from the Alexandria database", "space_group": "P2_13", "cell": {"a": 6.608}, "sites": [["Bi", "4a", 0.3683, 0.3683, 0.3683], ["Ir", "4a", 0.0073, 0.0073, 0.0073], ["Te", "4a", 0.6259, 0.6259, 0.6259]]}}, "notes_on_the_results": {"notes": ["With a gap as narrow as this crystal's, r²SCAN can put the wrong valley lowest, as it does in Ge.", "Through its 7 Te, Bi shares faces with 6 Bi and 1 Ir, edges with 6 Bi and 6 Ir, and corners with 12 Bi and 6 Ir. Through its 3 Te, Ir shares a face with 1 Bi, edges with 6 Bi, and corners with 6 Bi and 6 Ir (Ir–Te–Ir 117°).", "The IrTe₂ in the mixture lies 37 meV per atom below a measured form, which is in space group P-3m1 (COD 9009106).", "No moments survive from a start with parallel spins.", "The band gap is indirect, from a point near k = (0.33, 0, 0.31) to a point near k = (0.47, 0.47, 0.47). The least direct gap lies at a point near k = (0.23, 0.09, 0). Here k is in the reciprocal axes of the conventional cell.", "Spin–orbit coupling changes the gap by at most a third, and on average narrows the direct gaps by under a third of the least one, so the bands are taken not to be inverted by it.", "Without spin–orbit coupling, a narrow gap in r²SCAN of a compound of Sb, Te, Hg or Tl can be too wide as well as too narrow."]}, "run_times": {"relaxation_and_ground_state": ["The learned potential PET-MAD, first guess at the structure, which DFT may not use (12 atoms): 9 s on 4 vCPUs (Intel Xeon).", "r²SCAN single point, 3 runs (12 atoms): from 11 s (54 k-points) to 15 s (128 k-points) on 4 vCPUs (AMD EPYC), summing to 39 s.", "r²SCAN relaxation (12 atoms, 5×5×5 k-mesh, 6 steps): 21 s on 4 vCPUs (AMD EPYC).", "r²SCAN single point with band energies, 6 runs (12 atoms, 5×5×5 k-mesh): from 14 s (bands at 7 k-points) to 30 s (bands at 25 k-points) on 4 vCPUs (AMD EPYC), summing to 2.0 min.", "r²SCAN+SOC single point with band energies, 3 runs (12 atoms, 54 k-points): from 22 s (with a search for the band edges over many further k-points) to 29 s (bands at 12 k-points) on 16 vCPUs (AMD EPYC), summing to 74 s.", "Together these used 32 vCPU-minutes."]}}